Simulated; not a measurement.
{"formula": "Bi14O16(SeO4)5", "space_group": "C2", "property": "point defect", "of": {"defect": "Cl on O's site", "site": ["O", "4c", 0.232, 0.2197, 0.3066]}, "method": {"name": "HSE06 supercell at one k-point, with the atoms held where r²SCAN left them after a search in PBEsol, and corrected for its size", "program": "VASP 6.6.1, with our DFT code for the band gap and the permittivities, and pydefect 0.10.1 for the correction", "known_error": "Twenty donors' levels were 0.13 eV from measured ones on average, but the eight deeper than 0.1 eV were 0.3 off and the worst 1.2."}, "notes": ["Charges from +1 to −1 were calculated, in a supercell of 110 atoms whose images lie 10.1 Å apart. There, at one mean-value k-point, away from Γ, VASP relaxed 15 defect structures with PBEsol, and then, with r²SCAN, the best at each charge that the defect held. A relaxation stops, often at its first step in the second functional, once it is predicted to gain under 4 meV more in the first or 8 meV in the second, and that gain is counted. One that runs out of steps may have up to 50 meV left. The size correction (after Kumagai and Oba) uses a static permittivity of 22 to 47 by axis. Of three sites it is on the one that is lowest at a charge of +1, by 0.88 and 1.17 eV in PBEsol. Its other charges were started only there, and on another site its levels may differ. Of the 19 sites that O has, only three were calculated.", "Only the nearest neighbours are listed, so longer bonds may be left out.", "In such a compound of Bi, HSE06's gap may be too wide as well as too narrow, and the levels' depths err with it.", "The remaining notes are on the crystal's structure and ground state.", "With spin–orbit coupling a gap in r²SCAN is usually too narrow, so it needn't be nearer the real one than the gap without."], "caution": "Some of these results are doubtful; see the notes after them.", "structure": {"cell": {"a": 35.095, "b": 5.72, "c": 8.316, "beta": 101.44}, "sites": [["Bi", "4c", 0.0262, 0.0028, 0.3217], ["Bi", "4c", 0.0513, 0.499, 0.6129], ["Bi", "4c", 0.1021, 0.4945, 0.2621], ["Bi", "4c", 0.1314, 0.9895, 0.5538], ["Bi", "4c", 0.1788, 0.0031, 0.2172], ["Bi", "4c", 0.2107, 0.5707, 0.5323], ["Bi", "4c", 0.2441, 0, 0.8178], ["Se", "2a", 0, 0.4949, 0], ["Se", "4c", 0.0796, 0.0038, 0.938], ["Se", "4c", 0.1682, 0.5238, 0.893], ["O", "2b", 0, 0.2317, 0.5], ["O", "2b", 0, 0.7249, 0.5], ["O", "4c", 0.0132, 0.3366, 0.8538], ["O", "4c", 0.0356, 0.6575, 0.1016], ["O", "4c", 0.0443, 0.8658, 0.8116], ["O", "4c", 0.0669, 0.1319, 0.0991], ["O", "4c", 0.0732, 0.2731, 0.4307], ["O", "4c", 0.0778, 0.7592, 0.4444], ["O", "4c", 0.0967, 0.1939, 0.823], ["O", "4c", 0.1139, 0.8183, 0.0203], ["O", "4c", 0.1344, 0.5819, 0.7304], ["O", "4c", 0.1479, 0.2227, 0.3695], ["O", "4c", 0.1519, 0.7395, 0.3828], ["O", "4c", 0.1575, 0.4089, 0.0602], ["O", "4c", 0.1938, 0.7643, 0.9525], ["O", "4c", 0.1997, 0.9244, 0.6181], ["O", "4c", 0.1992, 0.3426, 0.8296], ["O", "4c", 0.2295, 0.7376, 0.3308], ["O", "4c", 0.232, 0.2197, 0.3066]], "relaxed_in": "r²SCAN", "starting_structure": "a guess, made by putting other elements into another crystal's structure, and relaxing or resizing it with learned potentials"}, "values": {"host_band_gap_eV": 3.86, "stable_charges": null, "transition_levels": [{"charges": "+1/-1", "above_valence_band_eV": null, "below_conduction_band_eV": null}]}, "ground_state": {"method": "r²SCAN", "program": "our DFT code", "energy_above_hull_meV_per_atom": 0, "magnetic_order": "none"}, "notes_on_the_results": {"notes": ["VASP then ran HSE06 on two of the defect's structures and on the perfect cell, with the atoms held. Those are the states that were stable in r²SCAN or might become so, and the hybrid hasn't tested any other charge. The valence-band top is the perfect cell's highest level, moved by r²SCAN's step from its k-point to the true top, and the gap of 3.9 eV is HSE06's by our DFT code. These values leave out spin–orbit coupling, which narrows the ground state's gap by 0.38 eV.", "As the Fermi level rises through the gap, the defect's charge seems to go from +1 to −1. (+1/−1) isn't settled: at a charge of 0, the search for a trapped hole found only one that has at most a quarter of its orbital on any one atom, and whose depth this method can't give. Such a carrier can still be a small polaron that one atom shares with its neighbours. By r²SCAN or r²SCAN+rVV10, with the self-interaction taken out, most that we examined had over two thirds of their orbital on seven atoms. Whatever that state's energy, the charges +1 and −1 cross 1.83 eV above the valence-band top and 2.03 eV below the conduction-band bottom, so the acceptor level is at least that deep. The charge of +1 may not be stable at all, since the state at a charge of 0 may lie lower.", "Counting from the valence-band top, the study from r²SCAN's energies, in the same gap, has (+1/−1) unsettled at 1.76 eV.", "At a charge of +1, it has 3 Bi at 2.58 to 3.10 Å and 3 O at 2.83 to 3.15 Å, where O had 3 Bi at 2.16 to 2.34 Å and 3 O at 2.63 to 3.18 Å, and lies 0.9 Å off the site. At a charge of −1, it has 3 Bi at 2.66 to 3.09 Å and 4 O at 2.87 to 3.25 Å, where O had 3 Bi at 2.16 to 2.34 Å and 3 O at 2.63 to 3.18 Å, and lies 0.8 Å off the site, and one O atom has moved 1.8 Å towards the defect's site.", "At a charge of −1, HSE06 leaves a force of 0.8 eV/Å, net of any in the perfect cell, on an atom, so that state might gain up to some tenths of an eV by relaxing.", "The remaining notes are on the crystal's structure and ground state.", "The ground state's band edges weren't searched for again with spin–orbit coupling, so its gap with that may be too wide.", "Without spin–orbit coupling, a wide gap in r²SCAN of an oxide of Bi is typically within about 10% of the measured edge of absorption."]}, "run_times": {"this_property": ["Our DFT code, r²SCAN single point (55 atoms, 60 k-points): 39 s on 16 vCPUs (AMD EPYC).", "Our DFT code, HSE06 single point with band energies (55 atoms, 15 k-points, bands at 3 k-points): 7.6 min on 32 vCPUs (AMD EPYC).", "Our DFT code, r²SCAN single point with band energies (55 atoms, 25 k-points, bands at 4 k-points): 28 s on 16 vCPUs (AMD EPYC).", "Our DFT code, r²SCAN DFPT Γ-point phonons, permittivity and Born charges with their ground state (55 atoms, 15 k-points, further k-points of its own for the field's response): 10 min on 16 vCPUs (AMD EPYC).", "Our DFT code, r²SCAN DFPT Γ-point phonons with their ground state (55 atoms, 60 k-points): 51 min on 16 vCPUs (AMD EPYC).", "pydefect, finite-size charge corrections, 19 runs: 2 to 5 s each on 4 vCPUs, summing to 53 s.", "Its runs, timed or not, include those on the perfect crystal, and the semilocal search for the defect's structures."]}}